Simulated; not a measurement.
{"formula": "Cs2Pb(NO3)2Cl2", "space_group": "I4_1/amd", "property": "band gap", "method": {"name": "HSE06, without phonons or spin–orbit coupling, but for the values that name the coupling", "program": "dft", "known_error": "In our tests on ten halides of Tl or Pb, HSE06 without spin–orbit coupling missed the measured gap by 0.3 eV on average, either way."}, "notes": ["The change that spin–orbit coupling makes to the gap is from HSE06 made self-consistent with it.", "In our tests on five halides of Tl or Pb, HSE06's gap with the coupling was 0.4 to 1.0 eV narrower than the measured one.", "Coordinates of k are in the reciprocal axes of the conventional cell."], "structure": {"origin_choice": 2, "cell": {"a": 5.714, "c": 32.814}, "sites": [["Cs", "8e", 0, 0.25, 0.3019], ["Pb", "4a", 0, 0.75, 0.125], ["N", "8e", 0, 0.25, 0.7778], ["Cl", "8e", 0, 0.25, 0.1153], ["O", "8e", 0, 0.25, 0.0099], ["O", "16h", 0, 0.0598, 0.7974]], "relaxed_in": "r²SCAN", "starting_structure": "a measured one from the Crystallography Open Database"}, "values": {"band_gap_eV": 3.84, "gap_type": "direct", "valence_top_at": "zone-boundary point k = (0.5, 0.5, 0.5)", "conduction_bottom_at": "zone-boundary point k = (0.5, 0.5, 0.5)", "least_direct_gap_eV": 3.84, "band_gap_with_spin_orbit_eV": 3.0, "least_direct_gap_with_spin_orbit_eV": 3.0}, "ground_state": {"method": "r²SCAN", "program": "dft", "energy_above_hull_meV_per_atom": 0, "band_gap_eV": 3.12, "band_gap_with_spin_orbit_eV": 2.54, "magnetic_order": "none"}, "run_times": {"this_property": ["HSE06 single point with band energies, 2 runs (26 atoms): 24 s (9 k-points, bands at 3 k-points) and 44 s (25 k-points, bands at 5 k-points) on 16 vCPUs (AMD EPYC).", "HSE06+SOC single point with band energies (26 atoms, 9 k-points, bands at 3 k-points): 1.9 min on 32 vCPUs (AMD EPYC).", "Together these used 78 vCPU-minutes."]}}